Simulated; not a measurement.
{"formula": "Ag3HgF7", "space_group": "Cm", "property": "effective masses", "method": {"name": "r²SCAN without spin–orbit coupling or phonons, as the bare bands' conductivity masses, averaged over each edge's carriers at 300 K", "program": "The DFT code and BoltzTraP2 26.3.1", "known_error": "Our tests don't cover masses that fail their checks, or that are from a gap under 0.1 eV."}, "notes": ["Carrier masses, by BoltzTraP2 on the DFT code's bands in r²SCAN without spin–orbit coupling, whose gap is 0.05 eV. They are averaged over the carriers in all of a band edge's valleys at 300 K, with one relaxation time. Below, k is in the reciprocal axes of the conventional cell. The figures in these notes are only a guide, and aren't given as values.", "The remaining notes are on the crystal's structure and ground state.", "r²SCAN can choose the wrong magnetic order, or give one to a crystal that really has none."], "caution": "Some of these results are doubtful; see the notes after them.", "values": {"electron_mass_mₑ": null, "hole_mass_mₑ": null}, "structure": {"cell": {"a": 8.324, "b": 7.543, "c": 6.554, "beta": 125.65}, "sites": [["Ag", "2a", 0, 0, 0], ["Ag", "4b", 0.013, 0.234, 0.51], ["Hg", "2a", 0.523, 0, -0.0046], ["F", "2a", 0.2227, 0, 0.8451], ["F", "2a", 0.5911, 0, 0.6684], ["F", "2a", 0.837, 0, 0.249], ["F", "4b", 0.1082, 0.214, 0.2563], ["F", "4b", 0.4056, 0.2884, 0.7454]], "relaxed_in": "r²SCAN", "starting_structure": "a calculated one from the Alexandria database"}, "ground_state": {"method": "r²SCAN", "program": "dft", "energy_above_hull_meV_per_atom": 45, "magnetic_order": "ferrimagnetic"}, "notes_on_the_results": {"notes": ["Electrons, whose edge lies at the zone-boundary point k = (0, 1, 0): 2.67 mₑ at 5° from c, 2.82 along b and 34.7 at 5° from the normal to the bc plane, with a harmonic mean of 3.96. Their density-of-states mass, that of one band with both spins which would hold as many carriers as all their valleys do, is 5.99 mₑ. At the edge's own wavevector, the next band of its spin lies 3.10 eV higher. Among the states within 0.1 eV of the edge, that vertical distance falls to about 1.64 eV. The other spin's edge lies about 0.26 eV higher.", "Holes, whose edge lies at a point near k = (0.01, 0.4, 0.49): 0.56 mₑ along b, 2.32 at 17° from c and 7.36 at 17° from the normal to the bc plane, with a harmonic mean of 1.27. Their density-of-states mass, that of one band with both spins which would hold as many carriers as all their valleys do, is 1.80 mₑ. At the edge's own wavevector, the next band of its spin lies 0.83 eV lower. Among the states within 0.1 eV of the edge, that vertical distance falls to about 0.68 eV. The other spin's edge lies about 0.48 eV lower.", "With a gap under 0.1 eV the masses are unsure, since a slight error in the levels could close it, or change a light mass greatly.", "The remaining notes are on the crystal's structure and ground state.", "The crystal's relaxation moved far from the starting structure.", "Against the structure on which the magnetic orders were first compared, the lowest one's relaxation shifts atoms by up to 0.07 Å.", "Without a U, the gap in r²SCAN of a compound with moments on an open d shell can be several times too narrow."]}, "run_times": {"this_property": ["r²SCAN single point with band energies, 6 runs (11 atoms, 576 k-points, spin-polarised): from 38 s (bands at 1 k-point) to 2.4 min (bands at 300 k-points) on 16 vCPUs (Intel Xeon), summing to 8.4 min.", "BoltzTraP2, band interpolation and Boltzmann transport (11 atoms, 4 bands, 610 irreducible k-points): 6 s on 4 vCPUs (AMD EPYC).", "Together these used 2.3 vCPU-hours."]}}